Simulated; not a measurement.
{"subject": "A step of wet etching: the Ge–Si bond of GeH₂(OH)–SiH₃, attacked in water by water, helped by NH₃, with 3 further water molecules", "context": "The cluster is a free molecule that stands for one site of SiGe, with no lattice to hold it. The etchant is met in ammonia and the SC-1 clean. Clusters and etchants are crossed systematically, so this needn't be a workable etch, and one step's rate isn't a film's etch rate.", "cluster_smiles": "[OH][GeH2:1][SiH3:2]", "etchant_smiles": "[OH2:3].N", "numbered_atoms": "1 is the centre, 2 leaves it, and 3 or an atom like it attacks. Protons on N, O, S and halogens are free to move, so the names are of the starting forms.", "total_charge": 0, "method": {"search": "A learned potential (OrbMol-v2), with a correction for the solvent that we fitted to DFT, searched at random for the complexes, intermediates and saddles, with protons passing directly or by way of the other molecules. It kept only paths on which the named etchant breaks the named bond, though a water may bind the centre too, and which leave the cluster's other bonds whole. So an attack by another of the molecules, on another bond or on a capping group may be faster. Most of that search ran on a quicker network that we taught to copy the potential, which then refined the lowest. All structures are closed shells, so no path by way of radicals, or of the solid's own electrons and holes, was searched.", "structures_and_vibrations": "B3LYP-D4 in PySCF, in a C-PCM continuum of water with SMD's radii (but at least 2 Å for metals), then converged the lowest candidates, followed each saddle downhill to both its ends by relaxations in short steps, and gave the vibrations, by differences of its forces. Its basis is def2-SVP on H to F, and def2-TZVP on heavier atoms without the main groups' f functions, with diffuse functions on N, chalcogens and halogens. Every structure, vibration and energy here is from DFT or beyond. ", "energies": "Final energies are single points by PySCF, in the def2-TZVPD basis with density fitting, in SMD's continuum of water at 25 °C, with SMD18's radii for Br and I and at least 2 Å for each metal. Elements past Kr have def2's scalar-relativistic core potentials, and there is no other relativity, no spin–orbit coupling and no counterpoise correction. The second continuum is C-PCM, with 1.2 times the van der Waals radii (1.32 Å for H, and at least 2.4 Å for metals) and no surface tensions. The values in a vacuum are on the same structures. There most ions with two or more negative charges don't bind their last electrons, which only the basis holds in. CCSD(T) is a composite estimate of its basis limit in a vacuum, with ωB97M-V's solvation energy added: Hartree–Fock in quadruple zeta, MP2's correlation extrapolated from triple and quadruple zeta (both by PySCF), and Psi4's DLPNO-CCSD(T) less its local MP2 in triple zeta, with its normal cut-offs, but for a tight one on pairs and looser ones on triples. The bases are jun-cc-pV(n+d)Z for H, B to F and Al to Cl, cc-pwCVnZ for the d block, and aug-cc-pwCVnZ less its highest diffuse shell for the heavier p block, with core potentials from Cu on. The d block's outer cores and the heavier p block's d shells are correlated, and other cores are frozen. On 14 small reactions of ours, the local approximation was 0.014 eV (0.6% of their mean size) from canonical CCSD(T) on average, and at most 0.04 eV (3%), and bound every complex a little too weakly. ωB97M-V was repeated in def2-QZVPPD, as a check of the basis. Psi4 repeated ωB97M-V as a second code, with PCMSolver's IEF-PCM on the same spheres, in the median of five tilings. It began from PySCF's orbitals in a small basis, and took from PySCF SMD's surface tensions and any core potentials' integrals.", "charges_and_bond_orders": "Charges, Wiberg's bond orders (both in intrinsic atomic orbitals) and frontier levels are ωB97M-V's in SMD. Atoms are numbered by their lines in that point's own structure, and angles are in degrees.", "free_energies": "A free energy adds to each method's energy the zero-point and thermal terms of a rigid rotor and harmonic oscillator, with Grimme's free-rotor entropy for soft modes, at 1 mol/L. Each state is the lowest arrangement that was found for it, with no symmetry number or entropy of conformers, so values are for one bond. Changes of conformer and of hydrogen bonds, the moves of protons away from an intermediate's centre or within the reactants' and products' complexes, and a metal's uptake of water are all taken to be fast.", "barriers_and_rates": "The barrier is the largest rise in free energy along the path, from the separate reactants, their complex, or any intermediate that is reached before that rise's top. B3LYP-D4, with estimated thermal terms, judges which minima off the path are so reached. But where such a minimum seemed deep enough to raise the barrier, and its way in lay within about 30 kJ/mol of that top, ωB97M-V at 25 °C settles it for all methods. Every method's barrier is along the path that is lowest by ωB97M-V, which needn't be its own lowest. Rates are Eyring's, with no tunnelling or recrossing. The continuum is that of pure water at 25 °C at every temperature, which is a rough stand-in for a hot or concentrated bath, and its own entropy is counted in the energy. Bringing molecules together costs a gas's entropy here, so a barrier from the separate reactants probably grows too fast with temperature, by roughly 15 kJ/mol in 100 K, and these rates give no reliable activation energy."}, "known_errors": "These calculations missed their check against measurements, in every method. On 31 measured rates of molecules in water, ωB97M-V's barriers are 13 kJ/mol (17%) off on average, which is over a hundredfold in rate. It orders 49 of 53 clearly different pairs of molecules' rates rightly, but its differences are about as far off as the measured ones are large. Against 19 etch rates of Si, Ge and their compounds, each taken as one site's barrier, it's 27 kJ/mol (30%) off, and orders only 16 of 21 clear pairs rightly, so it doesn't predict selectivities. Its 22 activation energies are 30 kJ/mol (51%) too low on average. No molecule tested an oxidation, fluoride's attack on Si, or any bond of Si or Ge but Si–O, and nothing tested HfO₂, ZrO₂, a low-k film or any III–V compound but AlN. For bonds of Ge, ωB97M-V rightly makes SiGe slower than Si in TMAH, but with a barrier 40 kJ/mol (46%) too high. That of Ge in H₂O₂ is 57 (83%) too high, which wrongly makes it slower than Si there, though it really etches far faster. Water's own path also runs in such a bath, so a barrier above water's doesn't mean that this etchant slows the step. In our own tests, three new searches in place of the one, with an earlier and less thorough way of following them up, moved 102 barriers by 4 kJ/mol (6%) on average, 13 of them by over 10, and by at most 26. Converging and vibrating the structures again in a triple-zeta basis on every atom moved 21 smaller cases' barriers by 1.2 kJ/mol (1.4%) on average, and by at most 4. The forces leave out the grid's response. Adding it, on a finer grid, moved 34 structures' free energies by 0.3 kJ/mol on average (0.4% of a typical barrier), and by at most 3.", "separate_reactants": {"about": "The zero of every level is the cluster alone at 1 mol/L, and the etchant together with its waters at 1 mol/L, each in the continuum.", "cluster": {"centre": "Ge2", "centre's_charge": 0.67, "centre's_neighbours": [{"atoms": "Ge2–Si3", "group": "SiH₃, which leaves", "length_ang": 2.39, "bond_order": 0.98, "charge": 0.43}, {"atoms": "Ge2–O1", "group": "OH", "length_ang": 1.836, "bond_order": 0.74, "charge": -0.9, "hydrogen_bonds_accepted": 0, "angle_from_the_leaving_atom": 104}, {"atoms": "Ge2–H5", "group": "H", "length_ang": 1.544, "bond_order": 0.93, "charge": -0.11, "angle_from_the_leaving_atom": 114}, {"atoms": "Ge2–H6", "group": "H", "length_ang": 1.544, "bond_order": 0.93, "charge": -0.11, "angle_from_the_leaving_atom": 114}], "highest_filled_eV": -10.157, "lowest_empty_eV": 1.017}, "etchant_with_its_waters": {"molecules": "NH₃ + 4 H₂O", "highest_filled_eV": -10.638, "imaginary_modes_counted_as_real_per_cm": ["34i"]}}, "mechanism": "direct: no adduct of the new group was found to lie on the path", "lowest_path_found": [{"point": "the reactants' complex", "molecules": "GeSiH₆O + NH₃ + 4 H₂O", "free_energy_at_25_C_kJ_per_mol": {"ωB97M-V": 24.3, "PBE0-D3(BJ)": 18.3, "r²SCAN-D4": 17.7, "LC-ωPBE-D3(BJ)": 22.5, "ωB97M-V in C-PCM": 25.9}, "energy_without_thermal_terms_by_ωB97M-V_kJ_per_mol": -30.1, "centre": "Ge2", "centre's_charge": 0.65, "centre's_neighbours": [{"atoms": "Ge2–Si3", "group": "SiH₃, which leaves", "length_ang": 2.395, "bond_order": 0.97, "charge": 0.41}, {"atoms": "Ge2–O1", "group": "OH", "length_ang": 1.832, "bond_order": 0.73, "charge": -0.83, "hydrogen_bonds_accepted": 2, "angle_from_the_leaving_atom": 107}, {"atoms": "Ge2–H10", "group": "H", "length_ang": 1.539, "bond_order": 0.95, "charge": -0.09, "angle_from_the_leaving_atom": 114}, {"atoms": "Ge2–H11", "group": "H", "length_ang": 1.543, "bond_order": 0.94, "charge": -0.1, "angle_from_the_leaving_atom": 114}]}, {"point": "saddle 1", "what": "Between the two ends of its descents, Ge2–O6 forms, Ge2–Si3 breaks and H18 moves from O6 to N5.", "unstable_mode_per_cm": "65i", "that_mode_mostly_changes": ["Ge2–Si3"], "free_energy_at_25_C_kJ_per_mol": {"ωB97M-V": 125.4, "PBE0-D3(BJ)": 122.4, "r²SCAN-D4": 123.0, "LC-ωPBE-D3(BJ)": 137.3, "ωB97M-V in C-PCM": 127.2}, "energy_without_thermal_terms_by_ωB97M-V_kJ_per_mol": 69.9, "centre": "Ge2", "centre's_charge": 1.12, "centre's_neighbours": [{"atoms": "Ge2–Si3", "group": "SiH₃, which leaves", "length_ang": 3.425, "bond_order": 0.15, "charge": -0.29}, {"atoms": "Ge2–O1", "group": "OH", "length_ang": 1.822, "bond_order": 0.71, "charge": -0.86, "hydrogen_bonds_accepted": 1, "angle_from_the_leaving_atom": 73}, {"atoms": "Ge2–O6", "group": "OH", "length_ang": 1.842, "bond_order": 0.68, "charge": -0.82, "hydrogen_bonds_accepted": 2, "angle_from_the_leaving_atom": 173}, {"atoms": "Ge2–H10", "group": "H", "length_ang": 1.529, "bond_order": 0.91, "charge": -0.1, "angle_from_the_leaving_atom": 76}, {"atoms": "Ge2–H11", "group": "H", "length_ang": 1.527, "bond_order": 0.91, "charge": -0.1, "angle_from_the_leaving_atom": 82}]}, {"point": "intermediate 1", "what": "an intermediate with the bond broken and a new group on the centre", "molecules": "GeH₄O₂ + SiH₃⁻ + NH₄⁺ + 3 H₂O", "free_energy_at_25_C_kJ_per_mol": {"ωB97M-V": 111.6, "PBE0-D3(BJ)": 104.1, "r²SCAN-D4": 102.5, "LC-ωPBE-D3(BJ)": 121.0, "ωB97M-V in C-PCM": 113.6}, "energy_without_thermal_terms_by_ωB97M-V_kJ_per_mol": 50.7, "centre": "Ge2", "centre's_charge": 1.17, "centre's_neighbours": [{"atoms": "Ge2–Si3", "group": "SiH₃, which leaves", "length_ang": 4.516, "bond_order": 0, "charge": -0.29}, {"atoms": "Ge2–O1", "group": "OH", "length_ang": 1.81, "bond_order": 0.75, "charge": -0.85, "hydrogen_bonds_accepted": 1, "angle_from_the_leaving_atom": 41}, {"atoms": "Ge2–O4", "group": "OH", "length_ang": 1.809, "bond_order": 0.75, "charge": -0.88, "hydrogen_bonds_accepted": 1, "angle_from_the_leaving_atom": 94}, {"atoms": "Ge2–H10", "group": "H", "length_ang": 1.529, "bond_order": 0.92, "charge": -0.1, "angle_from_the_leaving_atom": 77}, {"atoms": "Ge2–H11", "group": "H", "length_ang": 1.53, "bond_order": 0.92, "charge": -0.1, "angle_from_the_leaving_atom": 144}], "imaginary_modes_counted_as_real_per_cm": ["73i"]}, {"point": "saddle 2", "what": "Between the two ends of its descents, H9 moves from O1 to Si3.", "unstable_mode_per_cm": "1134i", "that_mode_mostly_changes": ["O1–H9", "Si3–H9"], "free_energy_at_25_C_kJ_per_mol": {"ωB97M-V": 123.7, "PBE0-D3(BJ)": 114.1, "r²SCAN-D4": 101.8, "LC-ωPBE-D3(BJ)": 129.2, "ωB97M-V in C-PCM": 126.4}, "energy_without_thermal_terms_by_ωB97M-V_kJ_per_mol": 74.1, "centre": "Ge2", "centre's_charge": 1.14, "centre's_neighbours": [{"atoms": "Ge2–Si3", "group": "SiH₃, which leaves", "length_ang": 4.183, "bond_order": 0, "charge": -0.04}, {"atoms": "Ge2–O1", "group": "OH", "length_ang": 1.788, "bond_order": 0.8, "charge": -0.9, "hydrogen_bonds_accepted": 2, "angle_from_the_leaving_atom": 41}, {"atoms": "Ge2–O4", "group": "OH", "length_ang": 1.823, "bond_order": 0.73, "charge": -0.87, "hydrogen_bonds_accepted": 1, "angle_from_the_leaving_atom": 129}, {"atoms": "Ge2–H10", "group": "H", "length_ang": 1.534, "bond_order": 0.91, "charge": -0.12, "angle_from_the_leaving_atom": 124}, {"atoms": "Ge2–H11", "group": "H", "length_ang": 1.537, "bond_order": 0.91, "charge": -0.12, "angle_from_the_leaving_atom": 69}], "other_changing_bonds": [{"atoms": "O1–H9", "length_ang": 1.211, "bond_order": 0.42}, {"atoms": "Si3–H9", "length_ang": 1.866, "bond_order": 0.52}], "other_imaginary_modes_counted_as_real_per_cm": ["40i"]}, {"point": "the products' complex", "molecules": "GeH₄O₂ + SiH₄ + NH₃ + 3 H₂O", "free_energy_at_25_C_kJ_per_mol": {"PBE0-D3(BJ)": 9.5, "LC-ωPBE-D3(BJ)": 4.4, "ωB97M-V in C-PCM": 0.6}, "energy_without_thermal_terms_by_ωB97M-V_kJ_per_mol": -50.2, "centre": "Ge2", "centre's_charge": 1.16, "centre's_neighbours": [{"atoms": "Ge2–Si3", "group": "SiH₄, which leaves", "length_ang": 5.377, "bond_order": 0, "charge": 0.57}, {"atoms": "Ge2–O1", "group": "OH", "length_ang": 1.812, "bond_order": 0.74, "charge": -0.87, "hydrogen_bonds_accepted": 1}, {"atoms": "Ge2–O6", "group": "OH", "length_ang": 1.803, "bond_order": 0.77, "charge": -0.88, "hydrogen_bonds_accepted": 1}, {"atoms": "Ge2–H10", "group": "H", "length_ang": 1.531, "bond_order": 0.92, "charge": -0.1}, {"atoms": "Ge2–H11", "group": "H", "length_ang": 1.531, "bond_order": 0.92, "charge": -0.1}], "imaginary_modes_counted_as_real_per_cm": ["43i"]}], "barrier": {"at_25_C_kJ_per_mol": {"ωB97M-V": 125.4, "PBE0-D3(BJ)": 122.4, "r²SCAN-D4": 123.0, "LC-ωPBE-D3(BJ)": 137.3, "ωB97M-V in C-PCM": 127.2}, "range_over_the_methods_kJ_per_mol": 14.9, "that_range_as_percent_of_ωB97M-V's_barrier": 12, "by_ωB97M-V_it_runs": "from the separate reactants to saddle 1", "its_parts_by_ωB97M-V_kJ_per_mol": {"energy_in_a_vacuum": 142.8, "the_continuum": -72.9, "zero_point_energy": 6.5, "thermal_enthalpy": -0.1, "minus_T_times_entropy": 49.1}, "the_same_rise_by_the_structures'_B3LYP-D4_kJ_per_mol": 136.3, "the_same_rise_in_repeats_kJ_per_mol": {"ωB97M-V/def2-QZVPPD": 125.4, "ωB97M-V by Psi4": 125.0}}, "rates": [{"celsius": 25, "barrier_by_ωB97M-V_kJ_per_mol": 125.4, "log10_of_the_rate_per_second_with_1_mol_per_L_of_etchant": {"ωB97M-V": -9.2, "PBE0-D3(BJ)": -8.7, "r²SCAN-D4": -8.8, "LC-ωPBE-D3(BJ)": -11.3, "ωB97M-V in C-PCM": -9.5}, "log10_of_the_dilute_rate_constant_from_the_separate_reactants_by_ωB97M-V_L_per_mol_s": -9.2}, {"celsius": 80, "barrier_by_ωB97M-V_kJ_per_mol": 134.9, "log10_of_the_rate_per_second_with_1_mol_per_L_of_etchant": {"ωB97M-V": -7.1, "PBE0-D3(BJ)": -6.6, "r²SCAN-D4": -6.7, "LC-ωPBE-D3(BJ)": -8.8, "ωB97M-V in C-PCM": -7.4}}], "another_path": {"mechanism": "associative: the centre takes a new group, and the bond breaks afterwards", "points": ["the reactants' complex", {"point": "saddle 3", "what": "Between the two ends of its descents, Ge2–O8 forms and H19 moves from O8 to N5.", "unstable_mode_per_cm": "112i", "that_mode_mostly_changes": ["O8–H19"], "free_energy_at_25_C_kJ_per_mol": {"ωB97M-V": 77.5, "PBE0-D3(BJ)": 76.6, "r²SCAN-D4": 67.1, "LC-ωPBE-D3(BJ)": 78.7, "ωB97M-V in C-PCM": 79.6}, "energy_without_thermal_terms_by_ωB97M-V_kJ_per_mol": 15.1, "centre": "Ge2", "centre's_charge": 0.64, "centre's_neighbours": [{"atoms": "Ge2–Si3", "group": "SiH₃, which leaves", "length_ang": 2.388, "bond_order": 0.97, "charge": 0.4}, {"atoms": "Ge2–O1", "group": "OH", "length_ang": 2.028, "bond_order": 0.46, "charge": -0.93, "hydrogen_bonds_accepted": 1, "angle_from_the_leaving_atom": 96}, {"atoms": "Ge2–O8", "group": "OH", "length_ang": 2.094, "bond_order": 0.4, "charge": -0.92, "hydrogen_bonds_accepted": 1, "angle_from_the_leaving_atom": 89}, {"atoms": "Ge2–H10", "group": "H", "length_ang": 1.537, "bond_order": 0.93, "charge": -0.12, "angle_from_the_leaving_atom": 120}, {"atoms": "Ge2–H11", "group": "H", "length_ang": 1.544, "bond_order": 0.92, "charge": -0.13, "angle_from_the_leaving_atom": 120}], "other_changing_bonds": [{"atoms": "O8–H19", "length_ang": 2.414, "bond_order": 0}], "other_imaginary_modes_counted_as_real_per_cm": ["2i"]}, {"point": "intermediate 2", "what": "an adduct", "molecules": "GeSiH₇O₂⁻ + NH₄⁺ + 3 H₂O", "free_energy_at_25_C_kJ_per_mol": {"ωB97M-V": 62.3, "PBE0-D3(BJ)": 57.8, "r²SCAN-D4": 50.9, "LC-ωPBE-D3(BJ)": 60.0, "ωB97M-V in C-PCM": 62.8}, "energy_without_thermal_terms_by_ωB97M-V_kJ_per_mol": -2.2, "centre": "Ge2", "centre's_charge": 0.64, "centre's_neighbours": [{"atoms": "Ge2–Si3", "group": "SiH₃, which leaves", "length_ang": 2.392, "bond_order": 0.97, "charge": 0.38}, {"atoms": "Ge2–O1", "group": "OH", "length_ang": 2.018, "bond_order": 0.46, "charge": -0.92, "hydrogen_bonds_accepted": 1, "angle_from_the_leaving_atom": 95}, {"atoms": "Ge2–O6", "group": "OH", "length_ang": 2.121, "bond_order": 0.38, "charge": -0.86, "hydrogen_bonds_accepted": 2, "angle_from_the_leaving_atom": 88}, {"atoms": "Ge2–H10", "group": "H", "length_ang": 1.542, "bond_order": 0.93, "charge": -0.11, "angle_from_the_leaving_atom": 119}, {"atoms": "Ge2–H11", "group": "H", "length_ang": 1.536, "bond_order": 0.93, "charge": -0.12, "angle_from_the_leaving_atom": 123}]}, {"point": "saddle 4", "what": "Between the two ends of its descents, Ge2–Si3 breaks.", "unstable_mode_per_cm": "93i", "that_mode_mostly_changes": ["Ge2–Si3"], "free_energy_at_25_C_kJ_per_mol": {"ωB97M-V": 126.0, "PBE0-D3(BJ)": 120.3, "r²SCAN-D4": 119.7, "LC-ωPBE-D3(BJ)": 136.6, "ωB97M-V in C-PCM": 124.6}, "energy_without_thermal_terms_by_ωB97M-V_kJ_per_mol": 66.7, "centre": "Ge2", "centre's_charge": 1.07, "centre's_neighbours": [{"atoms": "Ge2–Si3", "group": "SiH₃, which leaves", "length_ang": 3.225, "bond_order": 0.25, "charge": -0.24}, {"atoms": "Ge2–O1", "group": "OH", "length_ang": 1.843, "bond_order": 0.66, "charge": -0.82, "hydrogen_bonds_accepted": 2, "angle_from_the_leaving_atom": 79}, {"atoms": "Ge2–O6", "group": "OH", "length_ang": 1.841, "bond_order": 0.69, "charge": -0.87, "hydrogen_bonds_accepted": 1, "angle_from_the_leaving_atom": 176}, {"atoms": "Ge2–H10", "group": "H", "length_ang": 1.527, "bond_order": 0.91, "charge": -0.1, "angle_from_the_leaving_atom": 79}, {"atoms": "Ge2–H11", "group": "H", "length_ang": 1.529, "bond_order": 0.9, "charge": -0.1, "angle_from_the_leaving_atom": 79}]}, "intermediate 1", "saddle 2", "the products' complex"], "barrier_at_25_C_kJ_per_mol": {"ωB97M-V": 126.0, "PBE0-D3(BJ)": 120.3, "r²SCAN-D4": 119.7, "LC-ωPBE-D3(BJ)": 136.6, "ωB97M-V in C-PCM": 126.4}}, "net_reaction": {"about": "That bond's reaction with the neutral reagent, between separate molecules in the continuum with no explicit water, each at 1 mol/L but for water, which is pure. Against eight measured equilibria, ωB97M-V's net reactions are 28 kJ/mol (109%) too favourable for the four in which HF replaces a borate's OH, and 6 (47%) off on average for the rest.", "smiles": "O + [OH][GeH2][SiH3] >> [OH][GeH2][OH] + [SiH4]", "free_energy_at_25_C_kJ_per_mol": {"ωB97M-V": -36.8, "PBE0-D3(BJ)": -22.3, "r²SCAN-D4": -33.7, "LC-ωPBE-D3(BJ)": -29.0, "CCSD(T)": -31.3, "ωB97M-V in C-PCM": -36.5}, "energy_without_thermal_terms_by_ωB97M-V_kJ_per_mol": -22.5}, "other_saddles_or_held_points": {"about": "These are the structures' own B3LYP-D4 energies, with no thermal terms, above the reactants' complex. None is on the paths above.", "list": [{"between": ["the reactants' complex", "an adduct"], "is_a_saddle": true, "energy_kJ_per_mol": 19.9, "changing_bonds_ang": ["Ge–N 2.99"]}]}, "starts_in_the_search": 9258, "series": ["Ge–SiH₃, with H or OH on the centre, in which what changes is the number of OH groups on the centre", "MH₂(OH)–M′H₃, in which what changes is the elements M and M′", "GeH₂(OH)–SiH₃ with each etchant"], "structures_ang": {"the separate cluster": ["O 0.934 -1.454 -1.025", "Ge 0.444 0.295 -0.756", "Si -0.856 0.219 1.249", "H 1.469 -1.551 -1.828", "H -0.347 0.748 -2.002", "H 1.740 1.126 -0.638", "H -2.026 -0.675 1.054", "H -1.332 1.587 1.578", "H -0.026 -0.295 2.367"], "the reactants' complex": ["O 0.700 -0.331 -0.659", "Ge 0.544 -1.501 -2.059", "Si -1.776 -2.074 -2.221", "O -0.995 1.776 -0.720", "N -0.140 -1.313 1.694", "O 2.807 1.176 0.077", "O 1.650 1.725 2.594", "O -1.083 2.084 2.005", "H 0.390 -0.737 0.227", "H 1.084 -0.701 -3.257", "H 1.463 -2.704 -1.757", "H -2.012 -3.006 -3.354", "H -2.573 -0.838 -2.430", "H -2.212 -2.721 -0.957", "H -0.379 0.996 -0.759", "H -1.825 1.457 -1.105", "H -0.981 -0.812 1.990", "H -0.374 -2.309 1.686", "H 0.557 -1.177 2.429", "H -1.114 2.015 1.017", "H 2.809 1.968 -0.481", "H 0.698 1.862 2.395", "H 2.066 1.561 1.719", "H 2.065 0.616 -0.275", "H -1.369 2.988 2.201"], "saddle 1": ["O -0.307 -2.036 -0.335", "Ge -1.422 -0.611 -0.123", "Si -2.510 -3.040 2.032", "O 1.866 3.192 0.491", "N 2.112 0.816 -1.064", "O -0.696 0.538 -1.367", "O -0.704 3.158 -0.484", "O 2.294 -1.604 0.400", "H -0.696 -2.688 0.301", "H -2.850 -0.897 -0.588", "H -1.187 0.142 1.184", "H -2.090 -3.726 3.330", "H -3.419 -1.987 2.663", "H -3.611 -4.024 1.644", "H 2.336 3.984 0.187", "H 0.942 3.293 0.152", "H 2.372 -0.035 -0.519", "H 1.108 0.720 -1.329", "H 2.696 0.889 -1.903", "H -1.015 0.369 -2.268", "H 2.207 1.677 -0.484", "H -0.753 2.251 -0.870", "H -0.868 3.759 -1.226", "H 1.361 -1.824 0.145", "H 2.834 -2.317 0.029"], "intermediate 1": ["O 0.530 1.333 -1.012", "Ge 1.504 1.952 0.382", "Si 1.649 -1.355 -2.690", "O 1.254 0.831 1.780", "N 0.435 -1.643 0.666", "O -2.162 1.095 -0.952", "O -1.229 0.916 2.911", "O -2.255 -0.769 0.986", "H 0.892 0.486 -1.414", "H 2.997 1.856 0.061", "H 0.915 3.328 0.697", "H 1.756 -2.875 -2.600", "H 0.964 -1.290 -4.051", "H 3.073 -1.089 -3.165", "H 0.369 0.958 2.212", "H -0.597 -1.534 0.756", "H 0.738 -2.552 1.028", "H 0.711 -1.546 -0.338", "H 0.883 -0.859 1.189", "H -1.175 1.207 -0.999", "H -2.429 0.826 -1.844", "H -1.685 1.768 2.842", "H -1.698 0.320 2.278", "H -2.337 -0.135 0.223", "H -3.105 -1.230 1.054"], "saddle 2": ["O 0.591 0.284 -0.918", "Ge 1.923 0.245 0.274", "Si 0.752 -1.775 -3.197", "O 1.161 0.195 1.929", "N -1.037 1.934 1.935", "O -0.922 2.486 -0.822", "O -1.676 -0.861 0.074", "O -0.378 -2.083 2.138", "H 0.684 -0.516 -1.822", "H 2.695 1.571 0.278", "H 2.769 -1.022 0.073", "H 2.105 -2.067 -3.813", "H 0.297 -3.180 -2.861", "H -0.067 -1.517 -4.446", "H 0.690 -0.661 2.086", "H -1.892 1.415 2.161", "H -0.204 1.300 2.032", "H -1.077 2.261 0.939", "H -0.953 2.734 2.569", "H -0.393 3.259 -1.068", "H -0.317 1.700 -0.949", "H -0.863 -0.432 -0.306", "H -1.996 -1.449 -0.626", "H -0.939 -2.094 2.928", "H -0.954 -1.726 1.414"], "the products' complex": ["O -1.414 -1.255 -0.832", "Ge 0.039 -2.005 -1.614", "Si -0.550 2.224 1.654", "O -1.189 -1.255 1.917", "N 1.941 -1.111 1.407", "O 1.462 -0.961 -1.245", "O 0.957 1.570 -2.105", "O -1.758 1.194 -2.033", "H -1.615 -0.370 -1.230", "H -0.113 -1.978 -3.137", "H 0.179 -3.369 -0.933", "H -0.555 1.908 3.104", "H -1.859 1.865 1.059", "H -0.318 3.680 1.476", "H -1.301 -1.244 0.935", "H -1.514 -2.125 2.189", "H 1.002 -1.192 1.813", "H 2.482 -1.920 1.720", "H 2.378 -0.283 1.818", "H 0.533 1.473 0.981", "H 1.208 0.676 -1.751", "H 1.697 -1.006 -0.253", "H 1.285 2.202 -1.449", "H -2.177 1.840 -1.444", "H -0.798 1.440 -2.049"], "saddle 3": ["O 2.628 -0.659 0.242", "Ge 0.664 -0.629 0.745", "Si 0.550 -2.901 1.471", "O -1.849 1.728 -0.233", "N -2.296 -0.445 -1.910", "O 2.957 1.809 -0.639", "O 0.496 3.147 -0.905", "O -1.404 -0.466 1.029", "H 3.180 -0.843 1.017", "H 0.375 -0.266 -0.721", "H 0.884 0.507 1.767", "H -0.238 -3.012 2.730", "H -0.139 -3.724 0.438", "H 1.887 -3.508 1.715", "H -1.718 0.933 0.397", "H -2.585 2.247 0.123", "H -2.218 0.504 -1.466", "H -3.216 -0.569 -2.346", "H -2.166 -1.138 -1.161", "H 2.886 0.869 -0.279", "H 3.468 2.293 0.027", "H 1.301 2.599 -0.771", "H -0.268 2.598 -0.625", "H -1.562 -0.568 -2.617", "H -1.618 -0.504 1.973"], "intermediate 2": ["O 0.739 2.580 0.500", "Ge 0.000 1.206 -0.781", "Si 2.056 0.006 -1.016", "O 1.412 0.993 2.488", "N -0.150 -1.325 2.286", "O -0.952 -0.327 -1.894", "O -0.827 -2.349 -0.233", "O -3.537 0.252 -2.083", "H 1.493 3.054 0.118", "H -0.390 2.245 -1.851", "H -1.043 0.858 0.291", "H 2.064 -1.195 -0.139", "H 2.233 -0.459 -2.419", "H 3.236 0.839 -0.655", "H 1.214 1.651 1.748", "H 2.366 0.830 2.441", "H -0.387 -1.660 1.316", "H 0.458 -0.467 2.275", "H -1.020 -1.108 2.785", "H -0.894 -1.611 -0.922", "H -0.551 -0.462 -2.765", "H 0.335 -2.074 2.792", "H -1.710 -2.746 -0.196", "H -3.590 1.218 -2.054", "H -2.555 0.050 -2.032"], "saddle 4": ["O -0.641 -0.715 -0.079", "Ge -0.951 0.951 0.648", "Si -3.914 -0.320 0.690", "O 1.358 -2.131 1.133", "N 1.940 1.364 -1.941", "O 0.771 1.592 0.524", "O 2.493 0.149 2.139", "O 0.422 -0.915 -2.594", "H -1.530 -1.131 -0.043", "H -1.688 1.918 -0.276", "H -1.245 0.915 2.148", "H -4.934 -0.436 -0.439", "H -4.481 0.939 1.339", "H -4.545 -1.334 1.639", "H 0.616 -1.675 0.662", "H 1.892 -2.536 0.433", "H 1.522 1.522 -0.979", "H 2.952 1.224 -1.867", "H 1.488 0.507 -2.338", "H 1.756 2.171 -2.546", "H 1.382 1.136 1.153", "H 2.146 -0.730 1.843", "H 2.292 0.194 3.086", "H 0.007 -0.898 -1.695", "H 0.892 -1.761 -2.640"]}, "run_times": ["search by a learned potential (OrbMol-v2) plus a model of solvation (25 atoms): 731 s on 32 vCPUs (Intel Xeon).", "convergence of saddles, with the descents to their ends, by B3LYP-D4 in C-PCM water, in PySCF, 6 runs (25 atoms): 73 to 1,063 s each on 8 vCPUs (AMD EPYC, Intel Xeon).", "relaxation of the lowest candidates by B3LYP-D4 in C-PCM water, in PySCF, 5 runs (25 atoms): 203 to 426 s each on 8 vCPUs (AMD EPYC, Intel Xeon).", "vibrations by B3LYP-D4 in C-PCM water, in PySCF, 8 runs (25 atoms): 475 to 815 s each on 16 vCPUs (AMD EPYC, Intel Xeon).", "def2-TZVPD single points in PySCF, in four functionals in SMD water, and in ωB97M-V also in C-PCM and a vacuum, 14 runs (3 to 25 atoms): 18 to 770 s each on 4 vCPUs (AMD EPYC, Intel Xeon).", "search by a learned potential (OrbMol-v2) plus a model of solvation, 4 runs (3 to 9 atoms): 10 to 135 s each on 4 vCPUs (AMD EPYC).", "relaxation of the lowest candidates by B3LYP-D4 in C-PCM water, in PySCF, 5 runs (3 to 16 atoms): 15 to 155 s each on 4 vCPUs (AMD EPYC).", "vibrations by B3LYP-D4 in C-PCM water, in PySCF, 5 runs (3 to 16 atoms): 7 to 267 s each on 4 vCPUs (AMD EPYC).", "search by a learned potential (OrbMol-v2) plus a model of solvation (16 atoms): 433 s on 16 vCPUs (AMD EPYC).", "ωB97M-V/def2-QZVPPD single point in SMD water, in PySCF, 8 runs (25 atoms): 160 to 204 s each on 16 vCPUs (AMD EPYC, Intel Xeon).", "ωB97M-V/def2-QZVPPD single point in SMD water, in PySCF, 2 runs (9 to 16 atoms): 40 to 89 s each on 4 vCPUs (AMD EPYC)."]}